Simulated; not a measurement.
{"formula": "MnTaMoO6", "space_group": "P4_2nm", "property": "piezoelectric response", "method": {"name": "r²SCAN+U (U = 1.7 eV on Mn and 2.7 eV on Mo), from the Berry phases and stresses of strained cells, the Born charges and the vibrations at Γ, at 0 K, with those charges from Berry phases, and with the electronic permittivity in HSE06, in its magnetic order", "program": "dft", "known_error": "In our tests of r²SCAN on three crystals like wurtzite, d₃₃ was 2 to 20% from the measured one, and a soft crystal's coefficients, or those whose electrons' and atoms' parts largely cancel, can be much further off; none of those tests was on a magnet."}, "notes": ["Perturbation theory here doesn't take r²SCAN with spin, so the electronic permittivity, on which k² and g rest in part, is HSE06's. In our tests HSE06's electronic permittivity was 5% below the measured one in MnO, and 7 to 25% below PBEsol+U's in four oxides.", "The coefficients are the independent ones of one domain, in Voigt's notation, with x along a and y in the plane of a and b. e is for a held strain, and d for a free crystal. Both change sign in the inverted crystal.", "The values leave out spin–orbit coupling.", "The remaining notes are on the crystal's structure and ground state.", "The gap in r²SCAN+U may be too narrow, but a U on Mo or W can also open a gap in a crystal that is really a metal.", "r²SCAN+U can choose the wrong magnetic order, or give one to a crystal that really has none."], "structure": {"cell": {"a": 4.704, "c": 9.413}, "sites": [["Mn", "2a", 0, 0, 0], ["Ta", "2a", 0, 0, 0.3401], ["Mo", "2a", 0, 0, 0.6674], ["O", "4c", 0.1888, 0.1888, 0.4999], ["O", "4c", 0.2076, 0.2076, 0.8238], ["O", "4c", 0.2142, 0.2142, 0.1812]], "relaxed_in": "r²SCAN+U (U = 1.7 eV on Mn and 2.7 eV on Mo)", "starting_structure": "a calculated one from the Alexandria database"}, "values": {"largest_longitudinal_e_C_per_m2": 0.59, "largest_longitudinal_d_pC_per_N": 4.2, "largest_shear_d_pC_per_N": 11.0, "size_of_hydrostatic_d_pC_per_N": 1.5, "largest_longitudinal_g_mV_m_per_N": 12.6, "largest_thickness_coupling_k2_percent": 0.3, "largest_shear_thickness_coupling_k2_percent": 1.4, "largest_clamped_film_e31f_C_per_m2": 0.97, "largest_harvesting_figure_GPa": 2.2, "e_C_per_m2": {"e15": 0.89, "e31": -0.54, "e33": 0.42}, "d_pC_per_N": {"d15": 11.0, "d31": -2.5, "d33": 3.4}, "elastic_constants_GPa": {"C11": 253, "C12": 158, "C13": 138, "C33": 321, "C44": 80.9, "C66": 177}}, "ground_state": {"method": "r²SCAN+U", "program": "dft", "energy_above_hull_meV_per_atom": 41, "magnetic_order": "antiferromagnetic"}, "notes_on_the_results": {"notes": ["The longitudinal e is largest in size along any direction 45° from c, at +0.59 C/m². Of that, +0.14 comes from the electrons with the atoms held, and +0.45 from the atoms' shifts, to which the vibration at 54 cm⁻¹ (75% Ta and 19% Mo, by kinetic energy) gives +0.51.", "A plate's most nearly longitudinal thickness vibration has a coupling k² of up to 0.3%, with the plate's normal along (x, y, z) = (0.65, 0.00, 0.76). Along it, the static permittivity with the cell held is 49.2, and the stiffness against stretching is 299 GPa. A shear thickness vibration's k² is up to 1.4%, with the normal along any direction normal to c. Its motion is along (x, y, z) = (0.00, 0.00, 1.00) if the normal lies along x, with an e of 0.89 C/m² in size and a stiffness at zero field of 80.9 GPa. The static permittivity along that normal is 75.5.", "In a film that its substrate holds in the plane, the transverse coefficient e₃₁,f, which is the charge on its faces for a stretch in the plane, is up to 0.97 C/m² in size, with the film's normal along (x, y, z) = (0.71, 0.00, 0.71). With that normal, e₃₁,f is −0.97 C/m² for a stretch along (x, y, z) = (0.71, 0.00, −0.71), against −0.60 for one across that. Of the −0.97, −0.12 comes from the electrons with the atoms held, and −0.85 from the atoms' shifts, to which the vibration at 54 cm⁻¹ (75% Ta and 19% Mo, by kinetic energy) gives −0.74. The harvesting figure e₃₁,f²/ε is up to 2.2 GPa, with the normal along (x, y, z) = (0.55, 0.00, 0.84), where e₃₁,f is 0.92 C/m² in size and the film's relative permittivity is 44.0.", "In size, the largest longitudinal d is 4.2 pC/N, along any direction 42° from c. The largest voltage coefficient g of a plate with electrodes on its faces, which is d over the free crystal's permittivity, both along its normal, is 12.6 mV m/N, along c. The largest shear coefficient of any cut is 11.0 pC/N in size, with the field along any direction normal to c, and the shear in a plane that contains the field. The hydrostatic coefficient, which is the polarisation that an equal pressure on all sides gives, is 1.5 pC/N in size. For a field along the polar axis, in whichever sense gives the larger result, the least of the three principal strain coefficients is −2.5 pC/N.", "For comparison, the crystal was relaxed again and calculated wholly in PBEsol, with a U of 3.9 eV on Mn and 4.38 eV on Mo. Its volume there is the same. Its gap on the k-mesh is then 1.24 eV. That gives a largest longitudinal e of 0.08 C/m² and d of 2.8 pC/N. That relaxation, and any run in PBEsol with phonons or Berry phases, count in this record's times, but not in its values."]}, "run_times": {"this_property": ["r²SCAN+U finite-difference Γ-point phonons with their ground state (36 atoms, 75 k-points, spin-polarised): 25 min on 16 vCPUs (Intel Xeon).", "r²SCAN+U single point with Berry-phase polarisation, 27 runs (36 atoms, spin-polarised): from 38 s (5×5×5 k-mesh) to 8.8 min (6×6×6 k-mesh) on 16 vCPUs, summing to 1.7 h.", "HSE06 single point (36 atoms, 32 k-points, spin-polarised): 14 min on 16 vCPUs (Intel Xeon).", "HSE06 DFPT permittivity and Born charges with their ground state (36 atoms, 32 k-points, further k-points of its own for the field's response, spin-polarised): 12 min on 32 vCPUs (Intel Xeon).", "PBEsol+U single point, 2 runs (36 atoms, 32 k-points, spin-polarised): 22 to 27 s each on 4 vCPUs (AMD EPYC).", "PBEsol+U single point (36 atoms, 100 k-points, spin-polarised): 20 s on 16 vCPUs (AMD EPYC).", "PBEsol+U search for the lowest filling of the orbitals (36 atoms, 9 k-points, spin-polarised, light settings): 1.7 min on 4 vCPUs (AMD EPYC).", "PBEsol+U relaxation (36 atoms, 32 k-points, spin-polarised, 8 steps): 23 s on 16 vCPUs (AMD EPYC).", "PBEsol+U single point with band energies, 4 runs (36 atoms, 100 k-points, spin-polarised): from 44 s (bands at 30 k-points) to 60 s (bands at 45 k-points) on 16 vCPUs (AMD EPYC), summing to 3.2 min.", "PBEsol+U DFPT Γ-point phonons, permittivity and Born charges with their ground state (36 atoms, 75 k-points, further k-points of its own for the field's response, spin-polarised): 12 min on 16 vCPUs (Intel Xeon).", "PBEsol+U single point with Berry-phase polarisation, 5 runs (36 atoms, 5×5×5 k-mesh, spin-polarised): 25 to 62 s each on 16 vCPUs, summing to 3.6 min.", "Together these used 49 vCPU-hours."]}}